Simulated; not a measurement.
{"formula": "Mg8Ag6Sn", "space_group": "R-3", "property": "electric field gradients and quadrupole couplings", "method": {"name": "r²SCAN", "program": "dft", "known_error": "In our tests on 74 crystals, 83 quadrupole couplings of various elements lay typically 10% from the measured ones, and within 25% four times in five, though small ones can be far off."}, "notes": ["The gradients are for atoms at rest. Vzz is the tensor's principal value of largest size. A coupling is the size of eQVzz/h, for the isotope's tabulated quadrupole moment Q (Stone, IAEA, INDC(NDS)-0833, 2021). A site's number counts its element's sites in the structure's order.", "Spin–orbit coupling is left out, which can move the gradients at and beside Sn. In our tests it moved some heavy elements' by next to nothing, and Bi's in Bi₂Se₃ by over half."], "caution": "Some of these results are doubtful; see the notes after them.", "values": {"sites": {"Mg1": {"Vzz_1e21_V_per_m2": 2.25, "asymmetry": 0.0, "Vzz_axis": "along c", "isotope": "25Mg", "quadrupole_coupling_size_MHz": 10.8, "highest_NQR_line_MHz": 3.24}, "Mg2": {"Vzz_1e21_V_per_m2": -1.2, "asymmetry": 0.07, "Vzz_axis": "towards a neighbouring Ag", "isotope": "25Mg", "quadrupole_coupling_size_MHz": 5.78, "highest_NQR_line_MHz": 1.73}, "Ag": {"Vzz_1e21_V_per_m2": 2.99, "asymmetry": 0.55}, "Sn": {"Vzz_1e21_V_per_m2": 9.68, "asymmetry": 0.0}}}, "structure": {"cell": {"a": 7.995, "c": 17.034}, "sites": [["Mg", "6c", 0, 0, 0.3324], ["Mg", "18f", 0.0019, 0.3376, 0.7836], ["Ag", "18f", 0.0007, 0.3409, 0.9489], ["Sn", "3a", 0, 0, 0]], "relaxed_in": "r²SCAN", "starting_structure": "a calculated one from the Alexandria database"}, "ground_state": {"method": "r²SCAN", "program": "dft", "energy_above_hull_meV_per_atom": 115, "magnetic_order": "none"}, "notes_on_the_results": {"notes": ["At Ag and Sn, a coarser mesh of k-points may change the gradient by up to a quarter, or by 0.04 × 10²¹ V/m² where it is small."]}, "run_times": {"this_property": ["r²SCAN single point with electric field gradients, 2 runs (15 atoms): 6 s (324 k-points) and 20 s (640 k-points) on 16 vCPUs."]}}